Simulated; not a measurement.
{"property": "capture of carriers at a defect's level", "host": "monoclinic HfO₂", "formula": "HfO2", "space_group": "P2_1/c", "defect": "Al on a site of Hf next to Ta on a site of Hf", "symbol": "Al_Hf–Ta_Hf", "level": "(+1/0)", "series": ["Capture at the levels of Al_Hf–Ta_Hf in monoclinic HfO₂", "Capture at the (+1/0) level of Al_Hf in monoclinic HfO₂, alone and with a neighbouring defect", "Capture at the (+1/0) level of Ta_Hf in monoclinic HfO₂, alone and with a neighbouring defect"], "method": "Every value is calculated by DFT, and not measured, in our plane-wave PAW DFT code. Each is under its method's name: the screened hybrid HSE06; DD-r²SCAN, which is r²SCAN with a share of 1/ε∞ = 0.22 of unscreened exact exchange; the middle-range hybrid HISS; or plain r²SCAN, whose gap is too narrow. The cell has 144 sites, on r²SCAN's lattice, with one mean-value k-point and smooth cutoffs centred on 510 eV (HSE06 and HISS) and 540 eV (DD-r²SCAN and r²SCAN). Each charge's start came from a search of many sites, shapes and spins in r²SCAN and HSE06, on an earlier build. HSE06 relaxed those starts. To find two states that a downhill path joins, one charge's structure is then given the other charge and relaxed. Each method relaxed both states at those spins, and followed each along the line through the minima, with closed shells kept unpolarised. Lower electronic states were searched for at both minima's structures, and not at the other points. The points take a looser SCF tolerance than the default, which moved a test's energy by under 0.2 meV. Where the carrier leaves its orbital on the defect, the difference of the two curves is extended as a straight line. Levels have Kumagai and Oba's correction (Phys. Rev. B 89, 195205), and count from that method's own band edges. The ions beyond the cell are added, as a second vibration that a point charge displaces, to the relaxation energies, Huang–Rhys factors, light, barriers and cross-sections. Cross-sections follow Alkauskas, Yan and Van de Walle (Phys. Rev. B 90, 075202), on each method's anharmonic curves. All take HSE06's electron–phonon coupling with the bands within 26 meV of the edge, uncorrected for the cell's charge, and a point charge's Sommerfeld factor at HSE06's harmonic mean mass. That analysis is by our own code. There is no spin–orbit coupling, dispersion term, vibrational entropy or narrowing of the gap by vibrations.", "lab_check": {"result": "This kind missed most of the marks that were set before it was compared with measurements. Only its levels passed. The figures are HSE06's, mostly for Si, Ge and GaN, and no gate oxide or silicon nitride was checked.", "levels": "Passed in HSE06 and DD-r²SCAN, and missed in the other two. 55 of 57 were found, and missed by 0.13 eV on average (10% of the gap), and by up to 0.67. DD-r²SCAN's missed by 0.13, HISS's by 0.18 and r²SCAN's by 0.28. Differences within a host missed by 0.14 eV, which is 90% of their mean size, though those over 0.2 eV had the right sign in 93% of pairs. The only three in oxides (Ga₂O₃ and ZnO) were all about 0.4 eV too shallow (34 to 71% of their depth). HSE06's gaps of GaN and AlN are 8% too narrow, and the other hybrids' 5 to 16% too wide. Oxides' gaps may be further off.", "relaxation_energies": "Missed. 20 were too large by 0.17 eV on average (53% of the measured mean), as an offset and not a factor, and the other hybrids' were larger still. In GaN about 0.07 eV of that comes from how the measured ones are defined. Changes within a host were good to 28%, and those over 0.1 eV had the right sign in 96% of pairs. Ten phonon energies were 37% too low, largely as they leave out the ions beyond the cell.", "light": "Missed. All 16 energies were too low, by 0.45 eV on average (17%; DD-r²SCAN's missed by 12% and HISS's by 11%) and by up to 1.3 in ZnO, though changes over 0.2 eV within a host all had the right sign. Ten widths in GaN were within 11% on average, but their order was unreliable.", "cross_sections": "Missed badly. 30 of 44 got a value. The 16 that release under three times their relaxation energy were off by a median factor of 10, and by up to 10⁵. The other 14 were off by a median factor of about 6,000, and by up to 10¹⁰ or more, nearly all too low, as were all 7 at attractive centres.", "barriers": "Missed. The cross-sections' own had a value for only 11, which missed by 0.02 eV on average, or as much as their size. Of the 16 classical barriers on the curves, 8 were under 0.1 eV, and the rest were 0.12 to 2.3 eV. So a high barrier or a small cross-section here doesn't show that the real capture is slow."}, "known_error": "A random sample, of 69 levels of 25 defects, was repeated in HSE06 in a cell about twice as large, at one k-point. In gaps over 2 eV the levels moved by 0.3% of the gap on average, the relaxation energies by 1.5% of their mean and the barriers by 5% of theirs. In narrower gaps those were 1.3%, 7% and 27%, the last mostly in a few cases. Cross-sections typically moved under twofold, but at worst by over 10⁵ (in Ge). By the later, fuller set of those repeats, about one in nine distances between the minima, and one in seven Huang–Rhys factors, moved by 10% or more. Searching 26 crossings in all coordinates changed their barriers by about 20% of their mean, and lowered 5 by over 0.1 eV. In a small cell, VASP's HSE06 repeated 172 sums of the two relaxation energies to 0.3% of their mean in the wider gaps, and to 0.5% in the narrower. In one more it ended in another electronic state, and was 55% higher. A barrier that rests on an extended curve is rough. Searching 61 defects again, with three times the random moves, found a lower state at 7 of their 183 stable charges (4%).", "definitions": "Q is the mass-weighted distance along the straight line from the higher charge's minimum (x = 0) to the lower's (x = 1). A charge's relaxation energy is its energy at the other's structure above its own minimum. Its phonon energy is from the cell's curvature along Q about that minimum, and its Huang–Rhys factor counts the phonons in its relaxation. A barrier on the curves is the least classical energy at which the two states meet, with the carrier at its band's edge. Tunnelling or a crossing off the line can make a real activation energy far lower, and a repulsive centre's field adds to it. Marcus's is (released − λ)²/4λ, for the mean relaxation energy λ, where the two are within twofold. A capture is inverted if it releases more than the final charge's relaxation energy. Light's energies are vertical ones, between the level and that band's edge. They're given where they lie in the gap and both charges keep the carrier on the defect, and don't show that it glows. A width is at half height, for a Gaussian. It takes one vibration along the line for all those in the cell, and so is narrower than they would give wherever soft and stiff ones both take part. A cross-section is for direct capture by many phonons alone, into one final structure, and is the coefficient over √(3kT/m), with the density-of-states mass. It leaves out capture through excited or hydrogen-like states, other vibrations, Auger capture and light, so a real one can be far larger. The carrier is taken to be in its band, though many oxides trap holes by themselves. A host's atom between the sites, with an empty site beside it, has sometimes just swung aside by about 1 Å, with its bonds whole. A small v is a vacancy.", "notes_with_values_in_HSE06_unless_they_name_another_method": ["In this host HSE06 traps a hole with no defect, about 0.11 eV from its band's edge. So a defect binds one only by as much as its level is deeper than that.", "Some of these results are doubtful; see the notes after them."], "band_gap_eV": {"HSE06": 5.72, "DD-r²SCAN": 6.58, "HISS": 6.58, "r²SCAN": 4.59}, "level_above_valence_band_eV": {"HSE06": 0.64, "DD-r²SCAN": 1.16, "HISS": 1.21, "r²SCAN": 0.01}, "distance_between_the_minima_u½Å": {"HSE06": 3.41, "DD-r²SCAN": 3.55, "HISS": 3.65, "r²SCAN": 2.31}, "longest_move_of_an_atom_Å": {"HSE06": 0.21, "DD-r²SCAN": 0.23, "HISS": 0.25, "r²SCAN": 0.13}, "part_of_each_relaxation_energy_from_ions_beyond_the_cell_eV": 0.28, "states": [{"charge": 1, "net_spin_μB": 1, "structure_in_HSE06": "One Al lies 0.37 Å from a 7-fold site of Hf, with 6 O at 1.84 to 2.08 Å. One Ta lies on a 7-fold site of Hf, with 7 O at 1.95 to 2.23 Å. Those two atoms are 3.77 Å apart.", "relaxation_is_a_rough_one_from_an_extended_curve_in": "HSE06, DD-r²SCAN, HISS and r²SCAN", "relaxation_energy_eV": {"HSE06": 1.06, "DD-r²SCAN": 1.32, "HISS": 1.54, "r²SCAN": 0.68}, "phonon_energy_meV": {"HSE06": 27, "DD-r²SCAN": 28, "HISS": 29, "r²SCAN": 20}, "Huang_Rhys_factor": {"HSE06": 32.0, "DD-r²SCAN": 41.0, "HISS": 47.0, "r²SCAN": 24.0}}, {"charge": 0, "net_spin_μB": 0, "structure_in_HSE06": "One Al lies on a 7-fold site of Hf, with 6 O at 1.85 to 2.20 Å. One Ta lies on a 7-fold site of Hf, with 7 O at 1.95 to 2.20 Å. Those two atoms are 3.79 Å apart.", "relaxation_energy_eV": {"HSE06": 1.41, "DD-r²SCAN": 1.5, "HISS": 1.58, "r²SCAN": 0.89}, "phonon_energy_meV": {"HSE06": 30, "DD-r²SCAN": 30, "HISS": 30, "r²SCAN": 32}, "Huang_Rhys_factor": {"HSE06": 41.0, "DD-r²SCAN": 44.0, "HISS": 47.0, "r²SCAN": 23.0}}], "electron_capture": {"reaction": "Al_Hf–Ta_Hf(+1) + e⁻ → Al_Hf–Ta_Hf(0)", "centre": "attractive", "energy_released_eV": {"HSE06": 5.08, "DD-r²SCAN": 5.42, "HISS": 5.37, "r²SCAN": 4.58}, "barrier_on_the_curves_eV": {"HSE06": "over 2.5", "DD-r²SCAN": "over 2.5", "HISS": "over 2.5", "r²SCAN": "over 2.5"}, "Marcus's_barrier_eV": {"HSE06": "over 2.5", "DD-r²SCAN": "over 2.5", "HISS": 2.32, "r²SCAN": "over 2.5"}, "emitted_light_eV": {"HSE06": 3.67, "DD-r²SCAN": 3.92, "HISS": 3.79, "r²SCAN": 3.68}, "its_width_at_0_K_eV": {"HSE06": 0.55, "DD-r²SCAN": 0.56, "HISS": 0.57, "r²SCAN": 0.54}, "doubts_on_the_cross_section": "In HSE06 the capture releases over three times its relaxation energy, where one vibration gives far too little, and other routes usually take over. The coupling along the line is very weak, as it is where symmetry forbids it, so other vibrations, or a band just past the edge, may carry the capture. An attractive centre often captures much faster through its hydrogen-like states.", "direct_multiphonon_cross_section_at_300_K_cm²": {"HSE06": "under 1e-24", "DD-r²SCAN": "under 1e-24", "HISS": "under 1e-24", "r²SCAN": "under 1e-24"}, "in_HSE06": {"coupling_eV_per_u½Å": 0.0038, "coupling_taken_at": "Al_Hf–Ta_Hf(+1)", "Sommerfeld_factor_at_300_K": 10.0}}, "hole_capture": {"reaction": "Al_Hf–Ta_Hf(0) + h⁺ → Al_Hf–Ta_Hf(+1)", "centre": "neutral", "energy_released_eV": {"HSE06": 0.64, "DD-r²SCAN": 1.16, "HISS": 1.21, "r²SCAN": 0.01}, "barrier_rests_on_an_extended_curve_in": "HSE06, DD-r²SCAN, HISS and r²SCAN", "barrier_on_the_curves_eV": {"HSE06": 0.06, "DD-r²SCAN": 0.01, "HISS": 0.02}, "Marcus's_barrier_eV": {"HSE06": 0.07, "DD-r²SCAN": 0.01, "HISS": 0.02, "r²SCAN": 0.19}, "absorbed_light_that_frees_the_carrier_eV": {"HSE06": 2.05, "DD-r²SCAN": 2.66, "HISS": 2.79, "r²SCAN": 0.9}, "doubts_on_the_cross_section": "A value over 1.4e-14 cm² passes what s-wave scattering allows at 300 K, so it only shows that the capture is very fast.", "direct_multiphonon_cross_section_at_300_K_cm²": {"HSE06": 1.7e-14, "DD-r²SCAN": 9.4e-14, "HISS": 5.1e-14, "r²SCAN": 6.7e-17}, "its_range_among_the_hybrids_in_decades": 0.7, "in_HSE06": {"coupling_eV_per_u½Å": 0.051, "coupling_taken_at": "Al_Hf–Ta_Hf(+1)", "Sommerfeld_factor_at_300_K": 1.0, "coefficient_at_300_K_cm³_per_s": 1.2e-07, "cross_section_cm²": {"150 K": 1.6e-14, "450 K": 1.9e-14}, "its_activation_energy_near_300_K_eV": 0.01}}, "agreement_between_methods": {"the_level_lies": {"in the gap's lower half": "HSE06, DD-r²SCAN, HISS and r²SCAN"}, "the_lower_barrier_on_the_curves_is": {"the hole's": "HSE06, DD-r²SCAN, HISS and r²SCAN"}, "the_electron's_capture_is": {"inverted": "HSE06, DD-r²SCAN, HISS and r²SCAN"}, "the_hole's_capture_is": {"not inverted": "HSE06, DD-r²SCAN, HISS and r²SCAN"}, "range_of_λ_among_the_hybrids_as_percent_of_its_mean": 23}, "atoms_in_HSE06": {"orbital_that_takes_the_carrier": "By Löwdin's projections at x = 0.5 and one k-point, which can make like atoms differ, it has 65% on O8 (mostly p), 7% on O1 (mostly p) and 5% on O13 (mostly p), and 3% on the half of the atoms that is furthest from the defect.", "bonds_and_near_distances_that_change_most_Å_from_+1_to_0": ["Hf2–O8 2.313 → 2.106", "O3–Al1 1.920 → 2.103", "Hf1–O8 2.278 → 2.118", "O8–Al1 2.073 → 1.930", "Hf2–O15 2.099 → 2.219", "Hf2–O14 2.200 → 2.318"], "columns": "atom | place at x = 0, in Å from the defect's middle | move to x = 1, in Å | moments at x = 0 and 1, in μB | Bader charges likewise", "nearest_atoms": ["Al1 | 0.91 0.09 1.65 | 0.11 0.16 -0.07 | 0.01 0.00 | 2.59 2.59", "Ta1 | -0.91 -0.09 -1.65 | 0.00 0.00 -0.01 | 0.00 0.00 | 3.10 3.10", "O1 | 2.53 -0.77 1.64 | 0.02 -0.01 0.01 | 0.04 0.00 | -1.44 -1.46", "O2 | 1.62 0.92 3.22 | 0.02 0.02 0.02 | 0.02 0.00 | -1.43 -1.45", "O3 | -0.14 -1.24 2.56 | 0.01 0.01 -0.02 | 0.00 0.00 | -1.48 -1.45", "O4 | -2.03 -1.54 -0.99 | 0.00 0.00 0.00 | 0.00 0.00 | -1.32 -1.32", "O5 | -0.42 1.45 -0.54 | -0.04 -0.02 0.02 | 0.00 0.00 | -1.32 -1.32", "O6 | -2.58 0.93 -1.97 | -0.01 0.00 0.00 | 0.00 0.00 | -1.32 -1.33", "O7 | -0.58 1.32 2.19 | 0.00 0.03 0.02 | 0.01 0.00 | -1.48 -1.48", "O8 | 1.92 1.61 0.67 | -0.01 0.09 -0.02 | 0.81 0.00 | -0.88 -1.47", "O9 | 0.59 -1.19 -2.58 | 0.00 -0.01 -0.03 | 0.00 0.00 | -1.38 -1.38", "O10 | 0.18 -0.96 0.01 | 0.02 -0.01 -0.06 | 0.00 0.00 | -1.44 -1.42", "O11 | -1.62 -0.76 -3.52 | -0.01 0.00 -0.01 | 0.00 0.00 | -1.34 -1.34", "O12 | 0.16 1.38 -2.95 | -0.01 -0.02 0.02 | 0.00 0.00 | -1.39 -1.39", "Hf1 | 1.24 2.46 -1.33 | 0.03 -0.06 0.09 | 0.00 0.00 | 2.77 2.77", "O13 | 2.47 0.98 -1.96 | 0.02 -0.01 -0.06 | 0.04 0.00 | -1.34 -1.36", "Hf2 | 3.82 2.91 0.92 | -0.15 -0.08 -0.01 | 0.01 0.00 | 2.77 2.78", "O14 | 4.90 3.95 2.53 | -0.02 -0.01 0.01 | 0.00 0.00 | -1.40 -1.41", "O15 | 5.32 4.01 -0.05 | -0.03 -0.02 -0.01 | 0.00 0.00 | -1.40 -1.41"]}, "curves_in_HSE06": {"columns": "x | Q in u½Å | the cell's energy in eV above its own minimum, of Al_Hf–Ta_Hf(+1) | of Al_Hf–Ta_Hf(0). Brackets mark a point that the curve leaves out, as one charge's electrons are changing their state there or before it, and a dash one that wasn't obtained.", "points": ["-1.51 | -5.14 | 2.618 | 6.689", "-1.13 | -3.83 | 1.412 | 4.817", "-0.75 | -2.55 | 0.610 | 3.300", "-0.38 | -1.29 | 0.152 | 2.089", "0.00 | 0.00 | 0.000 | 1.125", "0.25 | 0.85 | 0.062 | 0.646", "0.50 | 1.70 | 0.234 | 0.294", "0.75 | 2.55 | 0.469 | 0.076", "1.00 | 3.41 | (0.635) | 0.000", "1.34 | 4.57 | (0.805) | 0.153", "1.67 | 5.70 | (1.248) | 0.618", "2.00 | 6.80 | – | 1.421", "2.32 | 7.89 | – | 2.626"]}, "repeats": {"HSE06_in_96_sites_at_one_k_point": {"note": "A relaxation energy is a rough one, from an extended curve.", "level_above_valence_band_eV": 0.66, "distance_u½Å": 3.38, "relaxation_energies_eV": [1.09, 1.42], "barriers_eV": {"electron": "over 2.5", "hole": 0.06}}}, "host_crystal": {"primitive_cell_Å": ["5.1136 0.0000 -0.0068", "0.0000 5.1816 0.0000", "-0.8647 0.0000 5.2237"], "supercell_matrix": [[-1, 2, -1], [1, 2, 1], [2, -1, -1]], "nearest_image_Å": 12.4, "means_over_directions_in_r²SCAN": {"optical_permittivity": 4.55, "static_permittivity": 17.6, "mean_longitudinal_optical_phonon_meV": 83}, "masses_of_one_band_and_valley_in_HSE06": {"electron": {"density_of_states": 1.6, "harmonic_mean": 1.3}, "hole": {"density_of_states": 3.1, "harmonic_mean": 2.7}}}, "notes_on_the_results": {"notes_with_values_in_HSE06_unless_they_name_another_method": ["The search for starts, in HSE06 or r²SCAN, met a state well under its own lowest Al_Hf–Ta_Hf(+1), at this charge or another, in which the host had rearranged further or another defect had formed. That state wasn't taken as a start."]}, "run_times": ["HSE06 relaxation and search for lower electronic states in our DFT code, 3 runs (144 atoms): 32 to 43 s each on one H100.", "HSE06 in our DFT code: both charges' relaxations, the points of both curves, and the searches for lower electronic states, 2 runs (96 to 144 atoms): 160 to 251 s each on one H100.", "HSE06 relaxation of the perfect supercell, and band edges in the primitive cell, in our DFT code, 2 runs (96 to 144 atoms): 12 to 19 s each on one H200.", "HSE06 electron–phonon couplings with the band edges in our DFT code (144 atoms): 127 s on one H100.", "DD-r²SCAN in our DFT code: both charges' relaxations, the points of both curves, and the searches for lower electronic states (144 atoms): 305 s on one H100.", "DD-r²SCAN relaxation of the perfect supercell, and band edges in the primitive cell, in our DFT code (144 atoms): 17 s on one H200.", "HISS in our DFT code: both charges' relaxations, the points of both curves, and the searches for lower electronic states (144 atoms): 310 s on one H100.", "HISS relaxation of the perfect supercell, and band edges in the primitive cell, in our DFT code (144 atoms): 49 s on one H200.", "r²SCAN in our DFT code: both charges' relaxations, the points of both curves, and the searches for lower electronic states (144 atoms): 1,370 s on 32 vCPUs (Intel Xeon 6975P-C).", "r²SCAN relaxation of the perfect supercell, and band edges in the primitive cell, in our DFT code (144 atoms): 20 s on 32 vCPUs (AMD EPYC)."]}